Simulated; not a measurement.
{"formula": "LaMnAl4", "space_group": "Pmma", "property": "magnetocrystalline anisotropy and orbital moments", "method": {"name": "r²SCAN with spin–orbit coupling, in the projected form, by second variation, summed by tetrahedra", "program": "dft", "known_error": "On 20 ferromagnetic metals in our tests, given their measured structures and orders, it had the measured easy direction for 16 and the anisotropy constant within a factor of two for 10, but another order can reverse its sign. r²SCAN has no unique form for spins that can tilt. On 60 random magnets with small cells, in the DFT code but with smearing, older PAW data and coarser k-meshes, the spin–orbit part in its multicollinear form, which we trust less, differed from the projected form's by a median of 21%, and had the other sign for 6. In the projected form, second variation came within 10% of self-consistent runs for 56 of the 58 of those that had both."}, "notes": ["The anisotropy is for 0 K, and includes the dipolar energy. We haven't tested the orbital moments against measurements.", "The remaining notes are on the crystal's structure and ground state.", "r²SCAN can give a metal moments that are too large, or that the real one lacks, and can choose the wrong order."], "structure": {"cell": {"a": 7.817, "b": 4.123, "c": 7.034}, "sites": [["La", "2e", 0.25, 0, 0.3811], ["Mn", "2e", 0.25, 0, 0.8015], ["Al", "2a", 0, 0, 0], ["Al", "2f", 0.25, 0.5, 0.0401], ["Al", "4j", 0.0639, 0.5, 0.7041]], "relaxed_in": "r²SCAN", "starting_structure": "a calculated one from the Alexandria database"}, "values": {"anisotropy_constant_MJ_per_m3": 0.21, "anisotropy_energy_meV_per_magnetic_atom": 0.15, "easy_axis": "c", "hard_axis": "a", "direction_is_clear_of_the_k_point_error": true, "orbital_moments_μB": {"spins along c": {"La": -0.004, "Mn": 0.024}, "spins along b": {"La": -0.002, "Mn": 0.011}}}, "ground_state": {"method": "r²SCAN", "program": "dft", "energy_above_hull_meV_per_atom": 63, "magnetic_order": "antiferromagnetic"}, "notes_on_the_results": {"notes": ["In the calculated order, spins are parallel out to 4.12 Å, and opposed in all of the Mn–Mn pairs at 4.80 Å and in all at 5.77 Å. The real crystal's pattern can be another.", "Spin–orbit coupling is added to the collinear state by second variation. In r²SCAN the spin moments within atomic spheres are La ±0.04, Mn ±2.42 μB.", "The easiest direction is c. Spins along b cost 0.149 meV per magnetic atom more, and along a, the hardest, 0.363. The barrier between the first two is K = 0.211 MJ/m³, to within about 0.021 from the k-points and how they are summed.", "In meV per magnetic atom, the energy along b less that along c is made of +0.169 from spin–orbit coupling in second variation with smearing, −0.007 from removing the smearing and −0.012 from the dipolar fields between the atoms (without a sample's shape). Half the change in each element's spin–orbit energy is La +0.067, Mn +0.093, Al +0.007. That splits what two elements cause together equally between them, and would add up to the first part if second order were exact.", "Orbital moments are means over a site's atoms, projected on orthogonalised (Löwdin) atomic orbitals, in second variation, and positive where parallel to the atom's spin.", "The dipolar part is summed over the spin density of the run without spin–orbit coupling. It leaves out each atom's field on itself, taking an atom to be all the points that lie nearest to it. With touching spheres as the atoms, it would be −0.010 meV per magnetic atom, in place of −0.012.", "In its projected form, r²SCAN sees the spin density only along the direction that is being tested, so a tilt of the spins away from that direction has no exchange field.", "The finest k-mesh has 6,750 points. The directions' energies are summed on it by tetrahedra, which have no smearing but converge more slowly with the k-mesh. The density, the spin and orbital moments and the elements' shares have a Gaussian smearing of 0.1 eV. The PAW data and the cutoff, of 528 eV, are the defaults of the DFT code."]}, "run_times": {"this_property": ["r²SCAN single point (12 atoms, 250 k-points, spin-polarised): 84 s on 4 vCPUs (Intel Xeon).", "NumPy and SciPy, dipolar sum over the spin density: 10 s on 4 vCPUs (Intel Xeon).", "r²SCAN single point with force-theorem magnetic anisotropy, continued from the converged state, 2 runs (12 atoms, 250 k-points, spin-polarised): 13 min (2,000-point k-mesh for the non-self-consistent bands) and 29 min (6,750-point k-mesh for the non-self-consistent bands) on 4 vCPUs (Intel Xeon).", "Together these used 2.9 vCPU-hours."]}}